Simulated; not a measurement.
{"material": "amorphous Ge₂₂Sb₂₀S₃₉Se₁₉", "nominal_atomic_percent": {"Ge": 22.0, "S": 39.0, "Sb": 20.0, "Se": 19.0}, "how_its_cells_were_made": "A learned potential (a NEP) cooled 6 melts of about 100 atoms (starting temperature 1200 K) at 0.7 K/ps, under 0.3 GPa, and another, PET-MAD, annealed them. VASP, in r²SCAN+rVV10 without spin, then relaxed each glass's atoms and volume at 0 K. The melts were cooled under a load, which was chosen to bring six trial glasses near their measured densities. So fast a quench leaves more disorder than a real glass has, and the composition may really crystallise or unmix.", "cells": 6, "density": {"method": "The volume that VASP's r²SCAN+rVV10 gave after the learned potential's quench.", "known_error": "It was about 4% under the measured density in 32 chalcogenide glasses and films.", "g_per_cm3": 4.07}, "thermal_conductivity": {"method": "Calculated by the harmonic theory of Allen and Feldman, in r²SCAN+rVV10 without spin, by our plane-wave PAW DFT code. That relaxed each cell's atoms again at its volume, to 0.003 eV/Å, and found its force constants by perturbation theory, at 300 eV and Γ. They were interpolated to 4×4×4 wavevectors, with the long-ranged forces of the Born charges. A mode's diffusivity sums its couplings to the others by the heat flux, and we gave that sum's delta function a Gaussian's standard deviation of 0.47 to 0.5 meV, which is four spacings of the lower half of the modes. The modes have Bose–Einstein statistics, and the structure is frozen at every temperature. Anharmonicity, the long free paths of sound waves, any electrons' heat and a film's interfaces are left out.", "known_error": "It usually reads low, and it failed its check on changes. For about 35 chalcogenide glasses and films at room temperature, it gave a median of about 0.75 of the measured value, and 0.6 to 1.15 for eight in ten. Most bulk selenides read about 0.7, as did Ge₂Sb₂Te₅, the best-measured film, while one laboratory's films and two Te-rich glasses mostly read high. It followed the changes among bulk Ge–Ga–Se glasses, but among like tellurides it did worse than assuming none. Other temperatures are unchecked, and many such glasses soften or crystallise below 600 K.", "numerical_tests": "In tests on about ten chalcogenide cells, another k-point moved the value at 300 K by up to 4%, and the recommended 500 eV by about 1% at most. Leaving out the Born charges' forces lowered it by 2 to 6%. VASP's force constants, with our own sum, gave 7% more in one cell. Twice the atoms moved GeSe₂'s by −1 ± 3%.", "cautions": ["Some of these results are doubtful; see the notes after them."], "at_300_k_w_per_m_k": 0.18, "its_standard_error_over_the_cells": 0.003, "by_cell_at_300_k_w_per_m_k": {"1": 0.181, "2": 0.187, "3": 0.171, "4": 0.184, "5": 0.17, "6": 0.184}, "thermal_diffusivity_at_300_k_mm2_per_s": 0.13, "by_temperature_w_per_m_k": {"100 K": 0.154, "150 K": 0.167, "200 K": 0.174, "250 K": 0.177, "300 K": 0.18, "400 K": 0.182, "500 K": 0.183, "600 K": 0.183}, "notes_on_the_results": {"cautions": ["In cells 4 and 6, some interpolated modes away from Γ are imaginary, and are left out."]}}, "minimum_thermal_conductivity": {"method": "Cahill and Pohl's formula, for comparison, with the speeds of sound from Voigt's averages of VASP's r²SCAN+rVV10 elastic constants. For those a learned potential proposed how the ions follow a strain.", "known_error": "It reads high. For about 35 chalcogenides, the value at 300 K was a median 1.3 times the measured one, and 1.1 to 2.1 for eight in ten. Such cells' Young's moduli average about 14% under the measured ones, so the speeds are probably a little low.", "longitudinal_and_transverse_speeds_km_per_s": [2.65, 1.47], "at_300_k_w_per_m_k": 0.33, "at_high_temperature_w_per_m_k": 0.34}, "thermodynamics": {"method": "Our harmonic sums over the same r²SCAN+rVV10 modes of our DFT code, at constant volume.", "known_error": "They weren't checked against measurements. They leave out anharmonicity, expansion, the glass transition and the configurational entropy.", "heat_capacity_j_per_g_k": {"100 K": 0.229, "150 K": 0.283, "200 K": 0.313, "250 K": 0.33, "300 K": 0.34, "400 K": 0.352, "500 K": 0.357, "600 K": 0.36}, "vibrational_entropy_at_300_k_j_per_k_and_mole_of_atoms": 36.9, "zero_point_energy_mev_per_atom": 32.3}, "vibrations": {"method": "Our sums over the same harmonic r²SCAN+rVV10 modes and Allen–Feldman diffusivities of our DFT code, with the cells pooled. A participation ratio is 1 where all atoms share a mode's energy equally.", "known_error": "They weren't checked against measurements. In four cells of various glasses, VASP's wavenumbers agreed within about 5 cm⁻¹ (root mean square). So small a cell describes the lowest band poorly, and overstates a localised mode's participation ratio.", "columns": ["per cent of the modes", "their mean diffusivity in mm²/s", "per cent of the conductivity at 300 K", "their mean participation ratio at Γ", "per cent of the infrared intensity at Γ, by the Born charges of every cell"], "by_wavenumber_per_cm": {"0 to 50": [11.9, 0.369, 36.7, 0.39, 1.5], "50 to 100": [22.0, 0.19, 34.4, 0.4, 6.2], "100 to 150": [17.6, 0.099, 14.1, 0.32, 9.3], "150 to 200": [11.7, 0.053, 4.9, 0.19, 12.3], "200 to 250": [8.3, 0.035, 2.2, 0.09, 14.2], "250 to 300": [10.1, 0.054, 4.0, 0.12, 22.1], "300 to 350": [8.9, 0.04, 2.4, 0.09, 16.7], "350 to 400": [7.6, 0.028, 1.4, 0.07, 14.7], "400 to 450": [1.9, 0.011, 0.1, 0.05, 3.1]}}, "dielectric_response": {"method": "Perturbation theory in r²SCAN+rVV10 by our DFT code, on one shifted k-point, with the ions' part from the harmonic modes at Γ. One soft mode can dominate that part in a cell, so these are medians over every cell.", "known_error": "These weren't checked against measurements, and defect levels in a quenched cell's gap can inflate them. In 99 chalcogenide cells the electronic constant was a median 6% above that of a method in VASP, and the static one 9%. In cells 2 and 6, the program warned that the k-points may be too few for this response.", "electronic_dielectric_constant": 8.25, "static_dielectric_constant": 16.8, "mean_born_charges_e": {"Ge": 2.43, "S": -1.89, "Sb": 2.67, "Se": -1.7}}, "run_times": ["r²SCAN+rVV10 relaxation, perturbation theory with a field and Allen–Feldman sums in our DFT code, 6 runs (100 atoms): 641 to 875 s each on 16 vCPUs (AMD EPYC)."]}